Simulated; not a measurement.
{"formula": "CaLa2RhO6", "space_group": "P2_1/c", "property": "infrared spectrum", "method": {"name": "PBEsol+U (U = 3.5 eV on Rh), from the harmonic vibrations at Γ and the Born charges", "program": "dft", "known_error": "In our tests of r²SCAN on 200 measured infrared and Raman lines of 41 crystals, half of the frequencies were within 1.6% and nine in ten within 7%, soft ones worst, but no intensity was compared with a measurement; none of those tests was on a magnet or was in PBEsol+U."}, "notes": ["By symmetry, the optical modes are 12Ag + 12Bg, seen in Raman spectra alone; and 17Au + 16Bu, seen in infrared spectra alone.", "Only a few kinds of bond are examined in naming a mode's motion, so it may also stretch others.", "The lines are at their harmonic, transverse frequencies. Stability away from Γ wasn't calculated. Intensities are areas, averaged over directions and for a mole of the formula as it's written. A relative one has the largest as 100, and is null where symmetry forbids the line. Brackets give the direction of the field that is absorbed. Only the main shares of the kinetic energy are given.", "The remaining notes are on the crystal's structure and ground state.", "r²SCAN can choose the wrong magnetic order, or give one to a crystal that really has none."], "caution": "The crystal's structure or ground state is in some doubt; see the notes after the results.", "structure": {"cell": {"a": 5.667, "b": 5.949, "c": 9.815, "beta": 124.4}, "sites": [["Ca", "2a", 0, 0, 0], ["La", "4e", 0.2678, 0.0577, 0.7502], ["Rh", "2d", 0.5, 0, 0.5], ["O", "4e", 0.1616, 0.0413, 0.2697], ["O", "4e", 0.2683, 0.6859, 0.0514], ["O", "4e", 0.3805, 0.214, 0.0638]], "relaxed_in": "r²SCAN", "starting_structure": "a calculated one from the Alexandria database"}, "values": {"infrared_active_lines": 33, "strongest_line_cm-1": 521, "its_intensity_km_per_mol": 1365, "total_intensity_km_per_mol": 9134, "highest_polar_longitudinal_frequency_cm-1": 638, "lines": [{"frequency_cm-1": 72, "symmetry": "Au (∥ b)", "relative_intensity": 0, "raman_active": false, "kinetic_energy": "La 79%"}, {"frequency_cm-1": 89, "symmetry": "Ag", "relative_intensity": null, "raman_active": true, "kinetic_energy": "La 88%"}, {"frequency_cm-1": 96, "symmetry": "Bg", "relative_intensity": null, "raman_active": true, "kinetic_energy": "La 88%"}, {"frequency_cm-1": 110, "symmetry": "Au (∥ b)", "relative_intensity": 3, "raman_active": false, "kinetic_energy": "La 82%"}, {"frequency_cm-1": 114, "symmetry": "Bg", "relative_intensity": null, "raman_active": true, "kinetic_energy": "La 69%, O 31%"}, {"frequency_cm-1": 118, "symmetry": "Ag", "relative_intensity": null, "raman_active": true, "kinetic_energy": "La 93%"}, {"frequency_cm-1": 122, "symmetry": "Ag", "relative_intensity": null, "raman_active": true, "kinetic_energy": "La 76%, O 24%"}, {"frequency_cm-1": 122, "symmetry": "Bu (⊥ b)", "relative_intensity": 2, "raman_active": false, "kinetic_energy": "La 75%"}, {"frequency_cm-1": 126, "symmetry": "Bu (⊥ b)", "relative_intensity": 25, "raman_active": false, "kinetic_energy": "O 37%, La 28%, Rh 25%", "motion": "shifts RhO₆ groups"}, {"frequency_cm-1": 140, "symmetry": "Au (∥ b)", "relative_intensity": 0, "raman_active": false, "kinetic_energy": "Rh 38%, O 29%, La 19%", "motion": "shifts RhO₆ groups"}, {"frequency_cm-1": 147, "symmetry": "Bu (⊥ b)", "relative_intensity": 21, "raman_active": false, "kinetic_energy": "Rh 38%, La 25%, O 20%"}, {"frequency_cm-1": 153, "symmetry": "Bu (⊥ b)", "relative_intensity": 40, "raman_active": false, "kinetic_energy": "La 42%, Rh 28%, O 24%"}, {"frequency_cm-1": 153, "symmetry": "Bg", "relative_intensity": null, "raman_active": true, "kinetic_energy": "La 97%"}, {"frequency_cm-1": 159, "symmetry": "Au (∥ b)", "relative_intensity": 16, "raman_active": false, "kinetic_energy": "Rh 40%, La 27%, O 20%", "motion": "shifts RhO₆ groups"}, {"frequency_cm-1": 173, "symmetry": "Au (∥ b)", "relative_intensity": 16, "raman_active": false, "kinetic_energy": "Rh 53%, La 22%, O 17%", "motion": "shifts RhO₆ groups"}, {"frequency_cm-1": 182, "symmetry": "Bg", "relative_intensity": null, "raman_active": true, "kinetic_energy": "O 77%, La 23%", "motion": "turns RhO₆ groups"}, {"frequency_cm-1": 196, "symmetry": "Ag", "relative_intensity": null, "raman_active": true, "kinetic_energy": "O 71%, La 29%", "motion": "turns RhO₆ groups"}, {"frequency_cm-1": 221, "symmetry": "Ag", "relative_intensity": null, "raman_active": true, "kinetic_energy": "O 90%", "motion": "turns RhO₆ groups"}, {"frequency_cm-1": 236, "symmetry": "Bg", "relative_intensity": null, "raman_active": true, "kinetic_energy": "O 96%", "motion": "turns RhO₆ groups"}, {"frequency_cm-1": 236, "symmetry": "Au (∥ b)", "relative_intensity": 5, "raman_active": false, "kinetic_energy": "Ca 57%, O 33%"}, {"frequency_cm-1": 245, "symmetry": "Au (∥ b)", "relative_intensity": 3, "raman_active": false, "kinetic_energy": "O 77%", "motion": "bends RhO₆ groups"}, {"frequency_cm-1": 255, "symmetry": "Bu (⊥ b)", "relative_intensity": 6, "raman_active": false, "kinetic_energy": "Ca 62%, O 19%"}, {"frequency_cm-1": 256, "symmetry": "Ag", "relative_intensity": null, "raman_active": true, "kinetic_energy": "O 97%", "motion": "bends RhO₆ groups"}, {"frequency_cm-1": 267, "symmetry": "Bg", "relative_intensity": null, "raman_active": true, "kinetic_energy": "O 92%", "motion": "turns RhO₆ groups"}, {"frequency_cm-1": 272, "symmetry": "Bu (⊥ b)", "relative_intensity": 34, "raman_active": false, "kinetic_energy": "O 53%, Ca 41%"}, {"frequency_cm-1": 277, "symmetry": "Au (∥ b)", "relative_intensity": 3, "raman_active": false, "kinetic_energy": "O 67%, Ca 24%", "motion": "bends RhO₆ groups"}, {"frequency_cm-1": 278, "symmetry": "Bu (⊥ b)", "relative_intensity": 34, "raman_active": false, "kinetic_energy": "Ca 54%, O 32%"}, {"frequency_cm-1": 285, "symmetry": "Au (∥ b)", "relative_intensity": 22, "raman_active": false, "kinetic_energy": "Ca 71%, O 19%"}, {"frequency_cm-1": 298, "symmetry": "Bu (⊥ b)", "relative_intensity": 2, "raman_active": false, "kinetic_energy": "O 48%, Ca 38%"}, {"frequency_cm-1": 304, "symmetry": "Au (∥ b)", "relative_intensity": 2, "raman_active": false, "kinetic_energy": "O 51%, Ca 35%"}, {"frequency_cm-1": 307, "symmetry": "Bu (⊥ b)", "relative_intensity": 0, "raman_active": false, "kinetic_energy": "O 68%, Rh 19%", "motion": "bends RhO₆ groups"}, {"frequency_cm-1": 323, "symmetry": "Ag", "relative_intensity": null, "raman_active": true, "kinetic_energy": "O 98%", "motion": "turns RhO₆ groups"}, {"frequency_cm-1": 336, "symmetry": "Au (∥ b)", "relative_intensity": 2, "raman_active": false, "kinetic_energy": "O 68%, Ca 18%", "motion": "bends RhO₆ groups"}, {"frequency_cm-1": 341, "symmetry": "Bg", "relative_intensity": null, "raman_active": true, "kinetic_energy": "O 92%", "motion": "bends RhO₆ groups"}, {"frequency_cm-1": 351, "symmetry": "Ag", "relative_intensity": null, "raman_active": true, "kinetic_energy": "O 100%", "motion": "bends RhO₆ groups"}, {"frequency_cm-1": 353, "symmetry": "Bu (⊥ b)", "relative_intensity": 10, "raman_active": false, "kinetic_energy": "O 49%, Ca 28%, Rh 20%", "motion": "bends RhO₆ groups"}, {"frequency_cm-1": 365, "symmetry": "Au (∥ b)", "relative_intensity": 13, "raman_active": false, "kinetic_energy": "O 75%, Rh 23%", "motion": "bends RhO₆ groups"}, {"frequency_cm-1": 371, "symmetry": "Bu (⊥ b)", "relative_intensity": 22, "raman_active": false, "kinetic_energy": "O 81%", "motion": "bends RhO₆ groups"}, {"frequency_cm-1": 379, "symmetry": "Bu (⊥ b)", "relative_intensity": 68, "raman_active": false, "kinetic_energy": "O 78%, Rh 18%", "motion": "bends RhO₆ groups"}, {"frequency_cm-1": 381, "symmetry": "Bg", "relative_intensity": null, "raman_active": true, "kinetic_energy": "O 98%", "motion": "bends RhO₆ groups"}, {"frequency_cm-1": 382, "symmetry": "Au (∥ b)", "relative_intensity": 24, "raman_active": false, "kinetic_energy": "O 76%", "motion": "bends RhO₆ groups"}, {"frequency_cm-1": 387, "symmetry": "Ag", "relative_intensity": null, "raman_active": true, "kinetic_energy": "O 100%", "motion": "bends RhO₆ groups"}, {"frequency_cm-1": 431, "symmetry": "Au (∥ b)", "relative_intensity": 5, "raman_active": false, "kinetic_energy": "O 85%", "motion": "bends RhO₆ groups"}, {"frequency_cm-1": 449, "symmetry": "Bg", "relative_intensity": null, "raman_active": true, "kinetic_energy": "O 100%", "motion": "bends RhO₆ groups"}, {"frequency_cm-1": 449, "symmetry": "Bu (⊥ b)", "relative_intensity": 1, "raman_active": false, "kinetic_energy": "O 96%", "motion": "bends RhO₆ groups"}, {"frequency_cm-1": 500, "symmetry": "Bu (⊥ b)", "relative_intensity": 26, "raman_active": false, "kinetic_energy": "O 81%, Rh 16%", "motion": "stretches Rh–O antisymmetrically"}, {"frequency_cm-1": 501, "symmetry": "Au (∥ b)", "relative_intensity": 66, "raman_active": false, "kinetic_energy": "O 81%, Rh 16%", "motion": "stretches Rh–O antisymmetrically"}, {"frequency_cm-1": 521, "symmetry": "Bu (⊥ b)", "relative_intensity": 100, "raman_active": false, "kinetic_energy": "O 85%", "motion": "stretches Rh–O antisymmetrically"}, {"frequency_cm-1": 536, "symmetry": "Ag", "relative_intensity": null, "raman_active": true, "kinetic_energy": "O 100%", "motion": "stretches Rh–O antisymmetrically"}, {"frequency_cm-1": 536, "symmetry": "Au (∥ b)", "relative_intensity": 34, "raman_active": false, "kinetic_energy": "O 84%", "motion": "stretches Rh–O antisymmetrically"}, {"frequency_cm-1": 540, "symmetry": "Bu (⊥ b)", "relative_intensity": 63, "raman_active": false, "kinetic_energy": "O 84%", "motion": "stretches Rh–O antisymmetrically"}, {"frequency_cm-1": 559, "symmetry": "Bg", "relative_intensity": null, "raman_active": true, "kinetic_energy": "O 99%", "motion": "stretches Rh–O antisymmetrically"}, {"frequency_cm-1": 560, "symmetry": "Ag", "relative_intensity": null, "raman_active": true, "kinetic_energy": "O 100%", "motion": "stretches Rh–O antisymmetrically"}, {"frequency_cm-1": 561, "symmetry": "Au (∥ b)", "relative_intensity": 0, "raman_active": false, "kinetic_energy": "O 82%, Rh 18%", "motion": "stretches Rh–O antisymmetrically"}, {"frequency_cm-1": 596, "symmetry": "Bg", "relative_intensity": null, "raman_active": true, "kinetic_energy": "O 100%", "motion": "stretches Rh–O antisymmetrically"}, {"frequency_cm-1": 627, "symmetry": "Bg", "relative_intensity": null, "raman_active": true, "kinetic_energy": "O 100%", "motion": "stretches Rh–O symmetrically"}, {"frequency_cm-1": 641, "symmetry": "Ag", "relative_intensity": null, "raman_active": true, "kinetic_energy": "O 100%", "motion": "stretches Rh–O symmetrically"}]}, "ground_state": {"method": "r²SCAN", "program": "dft", "energy_above_hull_meV_per_atom": 2, "magnetic_order": "ferromagnetic"}, "notes_on_the_results": {"notes": ["In r²SCAN the gap is under 0.3 eV, so the crystal was relaxed again in PBEsol+U, with a U of 3.5 eV on Rh. These results are for that crystal, and the structure that is given is the one from which it began. The new cell is 1.9% smaller, and its gap on the k-mesh is 0.66 eV.", "The Born charges, as means over directions and each element's atoms, are 2.89 for Ca, 4.25 for La, 3.47 for Rh and −2.48 for O. A line's dipole needn't follow from the mean Born charges, since their principal values run from 2.29 to 4.10 for Rh and from −3.60 to −1.43 for O.", "The remaining notes are on the crystal's structure and ground state.", "Without a U, the gap in r²SCAN of a compound with moments on an open d shell can be several times too narrow.", "The ground state leaves out spin–orbit coupling, which is strong on Rh, and can change or remove the moments, and with them the order and any gap."]}, "run_times": {"this_property": ["PBEsol+U single point, 4 runs (20 atoms, spin-polarised): from 11 s (24 k-points, light settings) to 30 s (36 k-points) on 4 vCPUs (AMD EPYC), summing to 68 s.", "PBEsol+U single point, 2 runs (20 atoms, spin-polarised): 34 s (150 k-points) and 47 s (192 k-points) on 16 vCPUs (Intel Xeon).", "PBEsol+U search for the lowest filling of the orbitals, 2 runs (20 atoms, 12 k-points, spin-polarised, light settings): 10 s to 2.0 min each on 4 vCPUs (AMD EPYC).", "PBEsol+U relaxation (20 atoms, 72 k-points, spin-polarised, 8 steps): 33 s on 16 vCPUs (Intel Xeon).", "PBEsol+U single point with band energies, 3 runs (20 atoms, 150 k-points, spin-polarised): from 20 s (bands at 21 k-points) to 37 s (bands at 20 k-points) on 16 vCPUs (Intel Xeon), summing to 93 s.", "PBEsol+U DFPT Γ-point phonons, permittivity and Born charges with their ground state (20 atoms, 150 k-points, further k-points of its own for the field's response, spin-polarised): 6.0 min on 16 vCPUs (Intel Xeon).", "Together these used 2.7 vCPU-hours."]}}